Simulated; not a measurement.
{"formula": "K3GeSe3", "space_group": "C2/m", "property": "large polarons", "method": {"name": "r²SCAN+rVV10, by Fröhlich's model and Feynman's solution of it, from the band masses, the Born charges and the vibrations at Γ, with the response to a field in r²SCAN", "program": "dft", "known_error": "In our tests on six simple semiconductors and halides, the electrons' coupling lay within 20% of the value that follows from measurements in five (listed by Devreese, arXiv:cond-mat/0004497) and was half of it in CuCl (whose measured phonon we took from memory), and holes, edges of d or f bands and compounds of Pb, Bi or Po weren't tested."}, "notes": ["Spin–orbit coupling is left out. Where an edge is made of the levels of Se, other than s levels, it can change that carrier's mass severalfold, and the other values change with the mass.", "Masses are in electron masses, at the polar phonons' energy from each band edge, and α is the Fröhlich coupling. The model leaves out short-range forces, which can trap a carrier whatever its α.", "Here k is in the reciprocal vectors of the cell that is given.", "The remaining notes are on the crystal's structure and ground state.", "The gap in r²SCAN+rVV10 is typically 20 to 30% too narrow, by our tests."], "caution": "The crystal's structure or ground state is in some doubt; see the notes after the results.", "values": {"electron_frohlich_coupling": 2.41, "electron_polaron_binding_meV": 49, "electron_polaron_mass_m_e": 0.98, "hole_frohlich_coupling": null, "hole_polaron_binding_meV": null, "hole_polaron_mass_m_e": null, "mean_longitudinal_polar_phonon_meV": 20}, "structure": {"cell": {"a": 9.008, "b": 12.758, "c": 8.384, "beta": 116.49}, "sites": [["K", "4e", 0.25, 0.25, 0], ["K", "4h", 0, 0.1617, 0.5], ["K", "4i", 0.2887, 0, 0.3189], ["Ge", "4i", 0.3835, 0, 0.8483], ["Se", "4i", 0.1286, 0, 0.8673], ["Se", "8j", 0.0986, 0.3484, 0.3032]], "relaxed_in": "r²SCAN+rVV10", "starting_structure": "a calculated one from the Materials Project"}, "ground_state": {"method": "r²SCAN+rVV10", "program": "dft", "energy_above_hull_meV_per_atom": 0, "magnetic_order": "none"}, "notes_on_the_results": {"notes": ["ε∞ is 4.11 and ε₀ is 7.89, and 1/ε∞ − 1/ε₀, as a mean over directions, is 0.116. The longitudinal polar modes that screen most lie between 12 and 36 meV. One mean stands for them only roughly.", "Electrons, at a point near k = (0.34, 0, 0.32): the conductivity mass is 0.59, and α uses ⟨√m⟩² = 0.61. Summed over the polar modes, α is 2.41, and with a mean phonon of 20 meV the length √(ħ/2mω) is 17.8 Å. The polaron is bound by 49.5 meV, and its mass is 0.98.", "Holes, at a point near k = (0.64, 0, 0.13): the conductivity mass is 0.96, and α uses ⟨√m⟩² = 1.1. Summed over the polar modes, α is 3.27, and with a mean phonon of 20 meV the length √(ħ/2mω) is 13.2 Å. The polaron is bound by 67.8 meV, and its mass is 2.3. With the band's anisotropy, the coupling is taken to add to the polaron's mass as α = 3.83 would in a round band. By direction and band, the masses run from about 0.51 to 2.9 or more, so one mass stands for them only roughly. None of these numbers for the holes counts as a value, since in r²SCAN+rVV10 another valley at the zone-boundary point k = (0, 0, 0.5), or a flat stretch of the band, lies within 0.05 eV of their edge, and the model leaves that out.", "The remaining notes are on the crystal's structure and ground state.", "Learned potentials relaxed some other structures of this formula and put them higher, and DFT didn't calculate them, so one may still be lower."]}, "run_times": {"this_property": ["r²SCAN+rVV10 finite-difference Γ-point phonons with their ground state (14 atoms, 36 k-points): 1.8 min on 16 vCPUs (AMD EPYC).", "r²SCAN DFPT permittivity and Born charges with their ground state (14 atoms, 36 k-points, further k-points of its own for the field's response): 30 s on 16 vCPUs (AMD EPYC).", "r²SCAN+rVV10 single point with band energies, 4 runs (14 atoms, 3×3×3 k-mesh): from 7 s (bands at 22 k-points) to 20 s (bands at 197 k-points) on 16 vCPUs (AMD EPYC), summing to 54 s.", "r²SCAN+rVV10 single point with band energies, 3 runs (14 atoms, 3×3×3 k-mesh): from 10 s (bands at 1 k-point) to 11 s (bands at 5 k-points) on 4 vCPUs (AMD EPYC), summing to 31 s.", "Together these used 53 vCPU-minutes."]}}